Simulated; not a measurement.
{"formula": "LaZn2Sb2", "space_group": "Cmcm", "property": "plasma frequency and Fermi velocity", "method": {"name": "r²SCAN", "program": "The DFT code and BoltzTraP2 26.3.1", "known_error": "In our tests on 28 metals, its plasma frequencies missed the measured ones by 13% in the median and were mostly too high, most of all in the magnets Fe and FeSn, at 1.7 and 2.6 times the measured."}, "notes": ["BoltzTraP2 interpolated the bands from 2645 irreducible k-points. The sums over the Fermi surface are at 300 K, without spin–orbit coupling. The plasma frequency is Drude's, unscreened. All electrons are taken to have one mean free path λ, which isn't calculated. Correlations that make electrons heavier are left out."], "values": {"plasma_frequency_eV": 4.34, "rms_fermi_velocity_1e5_m_per_s": 6.81, "resistivity_times_mean_free_path_1e-16_ohm_m2": 21.2, "lowest_plasma_frequency_eV": 1.13, "highest_plasma_frequency_eV": 5.29, "resistivity_times_mean_free_path_along_best_axis_1e-16_ohm_m2": 14.4, "resistivity_times_mean_free_path_along_worst_axis_1e-16_ohm_m2": 242}, "structure": {"cell": {"a": 4.274, "b": 26.54, "c": 4.301}, "sites": [["La", "4c", 0, 0.1518, 0.25], ["Zn", "4c", 0, 0.5343, 0.25], ["Zn", "4c", 0, 0.973, 0.25], ["Sb", "4c", 0, 0.3936, 0.25], ["Sb", "4c", 0, 0.75, 0.25]], "relaxed_in": "r²SCAN", "starting_structure": "a calculated one from the Alexandria database"}, "ground_state": {"method": "r²SCAN", "program": "dft", "energy_above_hull_meV_per_atom": 118, "magnetic_order": "none"}, "notes_on_the_results": {"notes": ["The plasma frequency is 5.29 eV along a, 5.22 along c and 1.13 along b, with a root mean square of 4.34. On their own k-mesh, these sums have 0.38 states per eV and atom at the Fermi level.", "The resistivity times λ is 14.4 × 10⁻¹⁶ Ω m² along a, 14.8 along c and 242 along b, with a harmonic mean of 21.2."]}, "run_times": {"this_property": ["r²SCAN single point with band energies, 10 runs (10 atoms, 243 k-points): from 10 s (bands at 85 k-points) to 69 s (bands at 1,323 k-points) on 16 vCPUs, summing to 4.2 min.", "BoltzTraP2, band interpolation and Boltzmann transport, 5 runs (10 atoms, 4 bands): from 4 s (85 irreducible k-points) to 37 s (2,645 irreducible k-points) on 4 vCPUs (Intel Xeon), summing to 61 s.", "Together these used 72 vCPU-minutes."]}}